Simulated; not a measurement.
{"formula": "BaCa2Te3", "space_group": "P-3m1", "property": "effective masses", "method": {"name": "r²SCAN+rVV10 without spin–orbit coupling or phonons, as the bare bands' conductivity masses, averaged over each edge's carriers at 300 K", "program": "The DFT code and BoltzTraP2 26.3.1", "known_error": "In our tests against HSE06 with spin–orbit coupling, r²SCAN's mean masses were 8% off for the electrons of 12 semiconductors and 13% off for the holes of nine, which were mostly too light."}, "notes": ["A carrier's mass is the harmonic mean over directions.", "The distance to the next band is the least at one k-point, among the states within 0.1 eV of the edge.", "Spin–orbit coupling on its heavy atoms can change the masses markedly.", "The remaining notes are on the crystal's structure and ground state.", "The gap in r²SCAN+rVV10 is typically 20 to 30% too narrow, by our tests.", "With spin–orbit coupling a gap in r²SCAN+rVV10 is usually too narrow, so it needn't be nearer the real one than the gap without."], "structure": {"cell": {"a": 4.638, "c": 11.419}, "sites": [["Ba", "1a", 0, 0, 0], ["Ca", "2d", "1/3", "2/3", 0.3439], ["Te", "1b", 0, 0, 0.5], ["Te", "2d", "1/3", "2/3", 0.8104]], "relaxed_in": "r²SCAN+rVV10", "starting_structure": "a calculated one from the Alexandria database"}, "values": {"electron_mass_mₑ": 0.38, "electron_density_of_states_mass_mₑ": 0.96, "effective_density_of_conduction_states_at_300_K_per_cm3": 2.4e+19, "conduction_bottom_at": "M", "distance_to_the_next_conduction_band_eV": 1.36, "hole_mass_mₑ": 0.56, "hole_masses_by_direction_mₑ": {"in the ab plane": 0.68, "along c": 0.41}, "hole_density_of_states_mass_mₑ": 0.55, "effective_density_of_valence_states_at_300_K_per_cm3": 1e+19, "valence_top_at": "Γ", "distance_to_the_next_valence_band_eV": 0.02}, "ground_state": {"method": "r²SCAN+rVV10", "program": "dft", "energy_above_hull_meV_per_atom": 25, "magnetic_order": "none"}, "run_times": {"this_property": ["r²SCAN+rVV10 single point with band energies (6 atoms, 50 k-points, bands at 31 k-points): 8 s on 4 vCPUs (AMD EPYC).", "r²SCAN+rVV10 single point with band energies, 5 runs (6 atoms, 50 k-points): from 6 s (bands at 175 k-points) to 9 s (bands at 254 k-points) on 16 vCPUs (AMD EPYC), summing to 38 s.", "BoltzTraP2, band interpolation and Boltzmann transport (6 atoms, 5 bands, 672 irreducible k-points): 19 s on 4 vCPUs (Intel Xeon).", "Together these used 12 vCPU-minutes."]}}